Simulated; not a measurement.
{"property": "core-level binding energies and their shifts (XPS)", "surface": "bare W(110)", "species": "TiCl4 (titanium tetrachloride), adsorbed whole. Its Ti is bonded to 4 W of the surface; 4 of its Cl are each bonded to 1 W of the surface.", "structure_from": "r²SCAN+rVV10 in our DFT code relaxed it, after a search with a learned potential. It's the lowest structure found in which the adsorbate stays whole, but the search also met a lower product of a reaction. In that functional it lies at -3.78 eV from the clean slab and the free adsorbate.", "series": ["Core levels after adsorption of compounds of Ti on bare W(110), changing the ligands", "Core levels after adsorption of the compounds MCl4 on bare W(110), changing the central atom M", "Core levels after adsorption of TiCl4 on the close-packed faces of bare metals, changing the metal", "Core levels after adsorption of TiCl4 on the metals, nitrides and oxides that meet in selective deposition, changing the surface"], "slab": "The slab was cut from the bulk crystal, with 4 atomic layers. The lowest 2 are held at the bulk's places. Here its cell has 64 W, Ti and 4 Cl in all, on 1.13 nm², which makes 0.88 of the added species per nm².", "definition": "A binding energy is the energy that takes one electron out of that atom's core shell, with the other electrons relaxed and the nuclei held, as in the main line of an X-ray photoelectron spectrum (XPS). It counts from the Fermi level. For a shift from a gas, the clean face's work function is added. A shift is this line less the other, so that a positive one is a higher binding energy. Its initial-state part is the change in the depth of the shell's Kohn–Sham level without a hole, and its final-state part is the rest, which is negative where the hole is better screened. Satellites, multiplets and vibrations are left out.", "method": "Plane-wave PAW DFT in VASP 6.6.1, in r²SCAN, RPBE and PBEsol, all on that one structure, with a cutoff of 450 eV, real-space projectors, Gaussian smearing of 0.15 eV, a Γ-centred 3×3 mesh, and the Coulomb kernel cut off across the vacuum. The PAW files are W_sv_GW, Ti_sv and Cl_GW. Each energy is the difference of two self-consistent total energies, with and without the hole (ΔSCF). The hole is spherical and has no spin, and the rest of the core is frozen. The runs have no spin. The electron goes to the Fermi level. Our own classical correction, for a charge and its mirror image with the calculated dipole, takes out the repulsion of the hole's periodic images. Charges are Bader's, from critic2, and count the hole's own. They're only a rough guide to a shift, since a hole makes its atom's basin swell, and the border between two atoms of one element moves easily. So a species' gain of Bader electrons overstates what the hole draws from the slab, most of all where its atom is bonded to the surface. A bond here is a distance within about 0.4 Å of the sum of two covalent radii.", "scale": "The calculation gives only differences, so each functional is made to match one measured line of each element, which no shift depends on: Ti 2p3/2 at 453.8 eV from the Fermi level in titanium (as given by the X-Ray Data Booklet); Cl 2p3/2 at 207.39 eV in HCl gas (as given by Beach, 1985); W 4f7/2 at 31.4 eV from the Fermi level in tungsten (as given by the X-Ray Data Booklet).", "known_errors": "Our lab check was on faces of metals, clean and with atoms or small molecules. r²SCAN missed 19 measured shifts of the substrate's own top atoms by 0.07 eV on average, or 20% of their mean size (RPBE by 0.06 eV and PBEsol by 0.06 eV), and by 0.1 at most, and had the right sign in 15 of the 15 of 0.2 eV or more. It missed 34 binding energies by 0.20 eV on average, or 0.05% (RPBE by 0.26 eV and PBEsol by 0.27 eV), and by 0.7 at most. In a change of those from one species or surface to another it missed by 0.29 eV, or 23% of the changes' mean size. That met our own marks. It had no case like this one, with such a species on this sort of substrate, so these values' errors may be larger. A transition metal's own line in a compound is less sure: r²SCAN missed 6 measured shifts of Ti, Cr, Fe and Co between gases by 0.45 eV on average, or 18% (HSE06 by 0.30 eV). The scale of Ti is set in a metallic crystal, and carries over to other materials less well. On such scales r²SCAN's binding energies of gases were off from measurements by -0.1 to +0.1 eV for Sn, -1.2 to -0.3 eV for Ti, -1.1 to -0.3 eV for Cr, +0.3 to +0.4 eV for Fe and +0.2 to +0.9 eV for Co (at most 0.3%), and no other element was tested. A distance between such a line and another element's has that error too, and shifts between like compounds should be surer. On the molecules by which we chose the PAW files, r²SCAN's shifts differed on average from those of all-electron PySCF, whose whole core relaxes, by 0.09 eV for Ti (3%; 3 molecules; 0.10 eV in the final-state part alone), 0.09 eV for Cl (3%; 7 molecules; 0.03 eV in the final-state part alone) and 0.07 eV for W (1%; 4 molecules; 0.03 eV in the final-state part alone). In tests on Al, Cu or Ru, a line moved by 0.02 eV on average and 0.07 at most with the holes twice as far apart, at the same coverage (6 holes, in PBEsol); by 0.01 eV on average and 0.02 at most with a finer k-mesh (6 holes, in PBEsol); by 0.04 eV on average and 0.14 at most with a cutoff of 600 eV and exact projectors (6 holes, in r²SCAN). At the top of a tall species the holes' distance moved one by 0.11 eV. No thicker slab of a metal was tested. No shift of a surface species from a free molecule was checked against measurements, and such a one also has the error of the face's vacuum level. The lines are for this coverage, and include the field of the species in the other cells. In three PBEsol tests outside metals, a quarter of the coverage moved a line by 0.14 to 0.37 eV, or 14 to 27% of the species' change to the vacuum level. A line also depends on its structure: bonds 0.02 Å shorter moved one molecule's Hf 4f by 0.22 eV.", "substrate": {"about": "Its own lines are of a hole in a supercell of 64 atoms of the bulk crystal, at the slab's calculated lattice. The scales' crystals have lattices of their own, so even a pure metal's line can differ a little from the one that sets its scale.", "binding_energy_eV": {"W 4f7/2": {"r²SCAN": 31.39, "RPBE": 31.39, "PBEsol": 31.39}}, "clean_face's_work_function_eV": {"r²SCAN": 4.92, "RPBE": 4.68, "PBEsol": 4.92}, "work_function_with_the_species_in_r²SCAN_eV": 4.6}, "lines": [{"line": "Ti 2p3/2", "atom": "Ti1", "which_is": "Ti in TiCl4, bonded to 4 Cl, and to 4 W of the surface", "atoms_like_it_with_itself": 1, "bond_lengths_ang": {"Cl": [2.4, 2.4, 2.41, 2.41], "surface W": [2.7, 2.7, 3.02, 3.02]}, "height_over_the_clean_face's_outermost_heavy_atom_ang": 2.2, "doubt": "So cases with and without spin compare poorly.", "binding_energy_eV": {"RPBE": 454.4, "PBEsol": 454.4}, "shifts": [{"from": "free TiCl4's Ti bonded to 4 Cl", "eV": {"RPBE": -5.51, "PBEsol": -5.24}, "initial-state_part_in_r²SCAN_eV": -1.95, "final-state_part_in_r²SCAN_eV": -3.66}], "in_r²SCAN": {"bader_charge_without_and_with_the_hole_e": [1.5, 1.12], "species'_gain_of_bader_electrons_with_the_hole": 1.27, "correction_for_the_hole's_images_already_included_eV": 0.0}}, {"line": "Cl 2p3/2", "atom": "Cl2", "which_is": "Cl in TiCl4, bonded to Ti, and to W of the surface", "atoms_like_it_with_itself": 4, "bond_lengths_ang": {"Ti": [2.41], "surface W": [2.5]}, "height_over_the_clean_face's_outermost_heavy_atom_ang": 2.6, "binding_energy_eV": {"r²SCAN": 198.77, "RPBE": 198.82, "PBEsol": 198.86}, "shifts": [{"from": "free TiCl4's Cl bonded to Ti", "eV": {"r²SCAN": -2.34, "RPBE": -2.41, "PBEsol": -2.25}, "initial-state_part_in_r²SCAN_eV": 0.05, "final-state_part_in_r²SCAN_eV": -2.39}], "in_r²SCAN": {"bader_charge_without_and_with_the_hole_e": [-0.64, -0.08], "species'_gain_of_bader_electrons_with_the_hole": 0.61, "range_of_the_like_atoms'_initial-state_shifts_from_this_one_eV": [0.0, 0.29], "correction_for_the_hole's_images_already_included_eV": -0.01}}, {"line": "W 4f7/2", "atom": "W3", "which_is": "surface W bonded to 10 W, and to Cl and Ti of the species", "atoms_like_it_with_itself": 4, "bond_lengths_ang": {"W": "2.70 to 3.27", "species Cl": [2.53], "species Ti": [2.7]}, "height_over_the_clean_face's_outermost_heavy_atom_ang": 0.0, "binding_energy_eV": {"r²SCAN": 31.2, "RPBE": 31.22, "PBEsol": 31.23}, "shifts": [{"from": "the substrate's own line", "eV": {"r²SCAN": -0.19, "RPBE": -0.17, "PBEsol": -0.16}, "initial-state_part_in_r²SCAN_eV": -0.08, "final-state_part_in_r²SCAN_eV": -0.11}], "in_r²SCAN": {"bader_charge_without_and_with_the_hole_e": [0.08, -0.52], "range_of_the_like_atoms'_initial-state_shifts_from_this_one_eV": [0.0, 0.18], "correction_for_the_hole's_images_already_included_eV": 0.0}}], "agreement_of_the_functionals": {"shifts_whose_sign_they_agree_on": 3, "shifts_whose_sign_they_disagree_on": 0, "their_mean_span": "0.19 eV, or 7% of the shifts' mean size"}, "clean_face's_top_atoms'_binding_energies_in_r²SCAN_eV": ["W bonded to 10 W, 0.0 Å deep: 31.16", "W bonded to 14 W, 2.2 Å deep: 31.40"], "structure": {"about": "In Å, with z along the outward normal. The atoms with lines are numbered, and the rest of the species and the slab's nearest atoms follow.", "cell_ang": [[10.951, 0.0, 0.0], [-3.65, 10.325, 0.0], [0.0, 0.0, 20.0]], "atoms": ["Ti1 0.00 0.00 0.00", "Cl2 1.94 -1.37 0.42", "W3 0.94 1.34 -2.15", "Cl -1.37 -1.96 0.26", "Cl 1.37 1.96 0.26", "Cl -1.94 1.37 0.42", "W 1.80 -1.27 -2.07", "W -1.80 1.27 -2.07", "W -0.95 -1.34 -2.15", "W 1.84 2.60 -4.37", "W 0.00 0.00 -4.36", "W -0.01 3.92 -2.20", "W 3.70 1.29 -2.20", "W -0.90 2.57 -4.35", "W 2.73 0.01 -4.35", "W 2.75 3.90 -2.23", "W 0.01 -3.92 -2.20", "W -2.76 -3.90 -2.23", "W -3.70 -1.29 -2.20"]}, "run_times": ["the ground state of a slab in VASP, in PBEsol and then RPBE and then r²SCAN (69 atoms): 2,871 s on 16 vCPUs (Intel Xeon).", "a core hole of a slab in VASP, in PBEsol and then RPBE and then r²SCAN, 3 runs (69 atoms): 4,258 to 16,192 s each on 16 vCPUs (AMD EPYC)."]}